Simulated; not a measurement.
{"formula": "HfNi4P2", "space_group": "P4_2/mnm", "property": "surface energy and work function", "of": {"face": "(1 0 0)", "termination": "half a plane of Hf, with Ni at 0.57 Å beneath it as cut"}, "method": {"name": "r²SCAN on a slab", "program": "dft", "known_error": "In our r²SCAN tests, work functions were 0.2 eV too low on average and up to 0.7 (37 faces of 16 crystals), and five elements' mean surface energies within 21% of measurement; compounds' are untested."}, "notes": ["The slab has no spin, so any moment that Ni would take up at the face is left out.", "The surface stress is rough: in our test on one face of a metal, it went from 0.8 to 1.9 N/m with the mesh and the thickness.", "The cut leaves half of one plane on each side, and a face that ends in a whole plane can have very different values.", "The cut breaks 24.7 Hf–Ni (2.95 to 3.09 Å), 24.7 Ni–Ni (2.53 to 2.57 Å), 12.4 Hf–P (2.73 to 2.77 Å) and 8.2 Ni–P (2.22 Å) bonds per nm², for the two new faces together.", "The slab is bare and stoichiometric. A learned potential (PET-OMat) chose its cut and starting positions, from which r²SCAN relaxed it. A reconstruction may have been missed, and no other thickness was tried.", "The values leave out spin–orbit coupling."], "structure": {"cell": {"a": 6.874, "c": 3.53}, "sites": [["Hf", "2a", 0, 0, 0], ["Ni", "8i", 0.1672, 0.5833, 0], ["P", "4f", 0.2805, 0.2805, 0]], "relaxed_in": "r²SCAN", "starting_structure": "a calculated one from the Materials Project", "slab": {"atoms": 56, "thickness_A": 13.7, "surface_cell": {"a": 3.53, "b": 13.75, "gamma": 90.0}}}, "values": {"surface_energy_J_per_m2": 2.32, "work_function_eV": 4.19, "tensile_surface_stress_averaged_over_directions_N_per_m": 0.2, "outer_atoms_move_out_from_slab_middle_A": {"Hf": -0.38}}, "ground_state": {"method": "r²SCAN", "program": "dft", "energy_above_hull_meV_per_atom": 0, "magnetic_order": "none"}, "notes_on_the_results": {"notes": ["Another cut of this face gives 2.32 J/m², as the mean of its two sides."]}, "run_times": {"this_property": ["The learned potential PET-OMat, first guess at the structure, which DFT may not use (14 atoms): 14 s on 4 vCPUs (AMD EPYC).", "The learned potential PET-OMat, screening and relaxations of candidate slabs, 3 runs (at most 112 atoms): from 88 s (1 face) to 3.3 min (12 faces) on 16 vCPUs, summing to 7.3 min.", "r²SCAN relaxation in a fixed cell, 5 runs (cell with vacuum): from 52 s (42 atoms, 44 k-points, 5 steps) to 9.8 min (84 atoms, 36 k-points, 6 steps) on 16 vCPUs, summing to 15 min.", "r²SCAN single point, 9 runs: from 32 s (14 atoms, 1,280 k-points) to 9.2 min (84 atoms, 64 k-points, cell with vacuum) on 16 vCPUs, summing to 24 min.", "r²SCAN single point (14 atoms, 1,176 k-points): 2.4 min on 4 vCPUs (AMD EPYC 9R45).", "Together these used 13 vCPU-hours.", "These runs were for 5 cuts of its faces together."]}}